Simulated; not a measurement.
{"formula": "Rb3U2PuS6", "space_group": "C2/m", "property": "plasma frequency and Fermi velocity", "method": {"name": "r²SCAN+rVV10", "program": "The DFT code and BoltzTraP2 26.3.1", "known_error": "In our tests on 28 metals, its plasma frequencies missed the measured ones by 13% in the median and were mostly too high, most of all in the magnets Fe and FeSn, at 1.7 and 2.6 times the measured."}, "notes": ["BoltzTraP2 interpolated the bands from 1288 irreducible k-points. The sums over the Fermi surface are at 300 K, without spin–orbit coupling. The plasma frequency is Drude's, unscreened. All electrons are taken to have one mean free path λ, which isn't calculated. Correlations that make electrons heavier are left out.", "In reality an actinide's 5f bands are much changed by spin–orbit coupling and by correlation, which are left out, so these figures are only a rough guide wherever those bands reach the Fermi level.", "These are the figures of the magnetic order that is given, and can change much with that order.", "The remaining notes are on the crystal's structure and ground state.", "A partly filled 5f shell has several states in r²SCAN, and a calculation can end in one that is up to 0.1 eV per atom above the lowest, with another gap and another ranking of the magnetic orders.", "The ground state's moments on uranium and plutonium are the spins alone, without the orbital moments that spin–orbit coupling brings. The real moments on uranium and plutonium, and their order, may be quite different, or they may vanish.", "r²SCAN puts the filled 5f levels of uranium and plutonium too high and the empty ones too low, which can close a gap, and then makes its magnetic order unreliable.", "r²SCAN+rVV10 can give a metal moments that are too large, or that the real one lacks, and can choose the wrong order."], "caution": "Some of these results are doubtful; see the notes after them.", "values": {"plasma_frequency_eV": 0.51, "rms_fermi_velocity_1e5_m_per_s": 1.23, "resistivity_times_mean_free_path_1e-16_ohm_m2": 265, "lowest_plasma_frequency_eV": 0.15, "highest_plasma_frequency_eV": 0.76, "resistivity_times_mean_free_path_along_best_axis_1e-16_ohm_m2": 127, "resistivity_times_mean_free_path_along_worst_axis_1e-16_ohm_m2": null, "spin_polarisation_of_current_percent": 100}, "structure": {"cell": {"a": 7.154, "b": 12.448, "c": 8.011, "beta": 107.3}, "sites": [["Rb", "2a", 0, 0, 0], ["Rb", "4g", 0, 0.3347, 0], ["U", "4h", 0, 0.1668, 0.5], ["Pu", "2d", 0, 0.5, 0.5], ["S", "4i", 0.2313, 0, 0.6981], ["S", "8j", 0.2339, 0.3324, 0.6983]], "relaxed_in": "r²SCAN+rVV10", "starting_structure": "a calculated one from the Alexandria database"}, "ground_state": {"method": "r²SCAN+rVV10", "program": "dft", "energy_above_hull_meV_per_atom": 0, "magnetic_order": "ferromagnetic", "kind_of_order_is_decided_in_this_method": false}, "notes_on_the_results": {"notes": ["The plasma frequency is 0.76 eV along a, 0.44 along b and 0.15 normal to the ab plane, with a root mean square of 0.51.", "The resistivity times λ is 127 × 10⁻¹⁶ Ω m² along a, 332 along b and 2500 normal to the ab plane, with a harmonic mean of 265. A product of over 999 isn't given as a value, since it is only rough, and the k-mesh's noise can make it far too low.", "The mean plasma frequency is 0.51 eV for the majority spin and 0.00 eV for the minority spin, which add in squares. In these sums the two spins have 0.19 and 0.00 states per eV and atom. With one relaxation time, the current's spin polarisation is 100%, in favour of the majority spin.", "A plasma frequency under 0.2 eV may be mostly the k-mesh's noise.", "In this method it has few carriers, whose number rests on a slight overlap of the bands, so these figures are only rough.", "The remaining notes are on the crystal's structure and ground state.", "The magnetic order is undecided, since the lowest states are too close to rank with confidence.", "The gap depends on the order: in r²SCAN+rVV10 and on the same k-points, another state, with opposed spins and no net moment, has a gap of 0.29 eV."]}, "run_times": {"this_property": ["r²SCAN+rVV10 single point with band energies, 9 runs (12 atoms, 288 k-points, spin-polarised): from 3.7 min (bands at 185 k-points) to 10 min (bands at 430 k-points) on 16 vCPUs (Intel Xeon), summing to 61 min.", "BoltzTraP2, band interpolation and Boltzmann transport, 4 runs (12 atoms): from 3 s (9 bands, 72 irreducible k-points) to 8 s (11 bands, 1,288 irreducible k-points) on 4 vCPUs (AMD EPYC), summing to 18 s.", "Together these used 16 vCPU-hours."]}}